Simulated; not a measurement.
{"formula": "C8H12Br4CuN6", "space_group": "P2_1/c", "property": "relaxed structure and formation energy", "method": {"name": "r²SCAN+rVV10", "program": "dft", "known_error": "On molecular and organic crystals with hydrogen in our tests, none with a Hubbard U, it put 14 formation energies 0.1 eV per atom below their measured enthalpies, and made volumes 5% too small, on average. Its competing phases and elements may have used any of our builds. Put on one zero, their energies agreed within 0.13 meV per atom in nine of ten, but about one magnetic run in fifty ended in another state."}, "notes": ["The hull is built from a list of measured and predicted phases of these elements, in the same method. Most of those were relaxed by a learned potential and then loosely by DFT, which in a few left the potential's cell as it was.", "In our tests the cohesive energies of 22 transition metals missed by 0.4 eV per atom on average, and a compound carries its elements' errors in proportion.", "The formation energy leaves out zero-point energy, which matters with so much hydrogen, and in our tests those of compounds rich in N–H bonds lay 0.06 to 0.19 eV per atom below their measured enthalpies.", "The cohesive energy is relative to free atoms, and not to free molecules.", "An organic compound can lie far above the hull and still keep, since its bonds change only over high barriers.", "The groups are judged by their atoms' distances, and leave out bonds to metals.", "A label such as C1 counts that element's sites, in the structure's order.", "The formation energy is relative to fcc Cu, graphite, N₂ molecules, H₂ molecules and solid Br₂.", "Our list of phases has no other structure of this formula, so none was compared.", "r²SCAN binds monovalent Cu in halides too weakly against divalent Cu and the metal, by 0.3 to 0.5 eV for each Cu atom in our tests against measurement. So it makes the real CuCl, CuBr and CuI unstable, and halides with less Cu too stable.", "Its gap is called direct or indirect in the zone of the magnetic cell, which is twice as large as the crystal's primitive cell and folds its bands.", "Without a U, the gap in r²SCAN+rVV10 of a compound with moments on an open d shell can be several times too narrow.", "r²SCAN+rVV10 can choose the wrong magnetic order, or give one to a crystal that really has none."], "structure": {"cell": {"a": 7.215, "b": 13.764, "c": 7.303, "beta": 100.84}, "sites": [["Cu", "2a", 0, 0, 0], ["C", "4e", 0.1289, 0.2425, 0.532], ["C", "4e", 0.3693, 0.1626, 0.9698], ["C", "4e", 0.3938, 0.1671, 0.4452], ["C", "4e", 0.4747, 0.2437, 0.9352], ["N", "4e", 0.0343, 0.7338, 0.9128], ["N", "4e", 0.2004, 0.1687, 0.0151], ["N", "4e", 0.2225, 0.1612, 0.4927], ["H", "4e", 0.095, 0.7041, 0.376], ["H", "4e", 0.0899, 0.6683, 0.8857], ["H", "4e", 0.1611, 0.0943, 0.4964], ["H", "4e", 0.3888, 0.7358, 0.6034], ["H", "4e", 0.4236, 0.0897, 0.9585], ["H", "4e", 0.4557, 0.0989, 0.4143], ["Br", "4e", 0.1757, 0.5511, 0.2527], ["Br", "4e", 0.2586, 0.5572, 0.7374]], "relaxed_in": "r²SCAN+rVV10", "before_relaxation": {"source": "a measured one from the Crystallography Open Database", "space_group": "P2_1/c", "cell": {"a": 7.259, "b": 13.757, "c": 7.377, "beta": 99.87}, "sites": [["Cu", "2a", 0, 0, 0], ["C", "4e", 0.1287, 0.2406, 0.5305], ["C", "4e", 0.3667, 0.1647, 0.9659], ["C", "4e", 0.3946, 0.165, 0.446], ["C", "4e", 0.4719, 0.2457, 0.932], ["N", "4e", 0.0347, 0.732, 0.9134], ["N", "4e", 0.1975, 0.1698, 0.0126], ["N", "4e", 0.2219, 0.1593, 0.495], ["H", "4e", 0.083, 0.713, 0.364], ["H", "4e", 0.088, 0.686, 0.895], ["H", "4e", 0.181, 0.109, 0.496], ["H", "4e", 0.39, 0.74, 0.61], ["H", "4e", 0.431, 0.098, 0.949], ["H", "4e", 0.465, 0.103, 0.442], ["Br", "4e", 0.1722, 0.5507, 0.2526], ["Br", "4e", 0.2558, 0.5569, 0.7297]]}}, "values": {"formation_energy_eV_per_atom": -0.207, "energy_above_hull_meV_per_atom": 168, "cohesive_energy_eV_per_atom": 4.35, "band_gap_eV": 1.03, "gap_is_direct": false, "least_direct_gap_eV": 1.06, "density_g_per_cm3": 2.68, "volume_Å3_per_atom": 11.49, "magnetic_order": "antiferromagnetic", "kind_of_order_is_decided_in_this_method": true, "net_moment_μB_per_formula_unit": 0.0, "covalent_groups_of_non_metals_per_formula_unit": {"C4H6N3": 2}, "dimensions_of_bonding": 0, "is_polar": false, "nearest_neighbours_Å": {"N–H": 1.02, "C–H": 1.08, "C–N": 1.32, "H–Br": 2.34, "Cu–Br": 2.43}, "neighbours": {"Cu": "4 Br (2 at 2.43 and 2 at 2.49 Å) and 2 N at 2.73 Å [CuBr₄ square]", "C1": "3 N (1 at 1.32, 1 at 1.34 and 1 at 1.37 Å)", "C2 and C3": "1 H at 1.08 to 1.09 Å, 1 N at 1.32 to 1.35 Å and 1 C at 1.37 to 1.40 Å (N–C–C 119 to 123°)", "C4": "1 H at 1.08 Å and 2 C at 1.37 and 1.40 Å (C–C–C 117°)", "N1": "2 H at 1.02 Å (119° apart) and 1 C at 1.32 Å", "N2": "2 C at 1.32 and 1.34 Å (118° apart) and 1 Cu at 2.73 Å", "N3": "1 H at 1.02 Å and 2 C at 1.35 and 1.37 Å (C–N–C 121°)", "H1 and H2": "1 N at 1.02 Å, facing 1 Br at 2.34 to 2.40 Å (N–H···Br 157 to 168°)", "H3": "1 N at 1.02 Å, facing 1 Br at 2.73 Å (N–H···Br 136°)", "H4, H5 and H6": "1 C at 1.08 to 1.09 Å", "Br1 and Br2": "1 H at 2.34 to 2.40 Å (bonded to another atom) and 1 Cu at 2.43 to 2.49 Å"}, "lowest_mixture_of_other_formulas": [{"formula": "NH4Br", "space_group": "P-43m", "share_of_atoms": 0.581, "formation_energy_eV_per_atom": -0.6, "structure_is_from": "the Materials Project"}, {"formula": "C", "share_of_atoms": 0.258}, {"formula": "N2", "space_group": "P4_2/mnm", "share_of_atoms": 0.097, "formation_energy_eV_per_atom": -0.047, "structure_is_from": "the Materials Project"}, {"formula": "Cu3Br4", "space_group": "P-43m", "share_of_atoms": 0.057, "formation_energy_eV_per_atom": -0.405, "structure_is_from": "OQMD"}, {"formula": "Cu", "share_of_atoms": 0.008}], "energy_above_that_mixture_meV_per_atom": 168}, "measured": ["Measured at 100 K: a = 7.259 Å, b = 13.757 Å, c = 7.377 Å and β = 99.87° (Acta Crystallographica C, 1997; COD 2006866). The relaxed volume is 1.9% smaller. In the measured cell, the relaxed fractional coordinates put every atom but H within 0.06 Å of its measured place, and every H within 0.26 Å. A measured place of H is often rough, above all where it was found with X-rays, which hardly see H and put it too near the atom that it is bonded to."], "notes_on_the_results": {"notes": ["DFT reaches this structure both by itself and after a learned potential has taken the relaxation's first steps. No distortion of lower symmetry was looked for, except any that an order of spins or orbitals brings, so the crystal may be unstable against one.", "The strongest bonds, judged by their lengths, form separate CuC₈N₆H₁₂Br₄ groups, and the shortest contact between those is H–Br at 2.34 Å. Between atoms other than H it is C–N at 3.19 Å."]}, "run_times": {"relaxation_and_ground_state": ["The learned potential PET-MAD, first guess at the structure, which DFT may not use (62 atoms): 30 s on 4 vCPUs (AMD EPYC).", "r²SCAN+rVV10 single point, 17 runs: from 19 s (62 atoms, 18 k-points, spin-polarised, light settings) to 75 s (62 atoms, 64 k-points, spin-polarised) on 16 vCPUs (Intel Xeon), summing to 10 min.", "r²SCAN+rVV10 relaxation, 6 runs (spin-polarised): from 55 s (62 atoms, 12 k-points, 9 steps) to 6.8 min (124 atoms, 32 k-points, 6 steps) on 16 vCPUs (Intel Xeon), summing to 13 min.", "r²SCAN+rVV10 single point with band energies, 2 runs (124 atoms, 32 k-points, spin-polarised): 3.7 min (bands at 28 k-points) and 4.0 min (bands at 20 k-points) on 16 vCPUs (Intel Xeon).", "Together these used 8.3 vCPU-hours."]}}